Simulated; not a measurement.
{"material": "amorphous C₇₅H₁₅Si₁₀ at 2.399 g/cm³", "family": "covalent amorphous films", "design": {"base": "C", "second": "H", "second_percent": 15, "third": "Si", "third_percent": 10, "fourth": null, "fourth_percent": 0, "packing": 83}, "nominal_atomic_percent": {"C": 75.0, "H": 15.0, "Si": 10.0}, "method": "One cell of this glass, which learned potentials quenched from the melt and DFT then relaxed. One cell's values scatter about the glass's. Springs hindered gas molecules from forming while it was hot, and where there is Si they also hinder any O from bonding to C or H. The density is an input. So fast a quench leaves far more dangling bonds than a real film has, and the composition may really crystallise or unmix. VASP then calculated the cells in r²SCAN+rVV10 at one k-point, without spin. A cell counts as relaxed if no force is over 0.15 eV/Å. A learned potential proposes how the ions follow a strain or a field, and directions in which it slides are pinned. That can leave one cell's modulus a fifth too high. The moduli are Voigt's averages, an upper bound. Neighbours are counted within 0.4 Å of the sum of their covalent radii but not across four-membered rings, and their means are over the atoms other than hydrogen. The mean bond length averages each kind of bond's median, and leaves out bonds to hydrogen. The formation energy is from the elements' crystals and molecules, whose runs had their own cutoff and k-meshes, with no correction. The electrons' responses are plain r²SCAN's. The spectrum is of independent electrons on a finer mesh, with the empty bands raised by HSE06's shift. The index is at 633 nm, from ε∞ in a finite field, with that spectrum's dispersion. A defect's absorption can pull a cell's index below √ε∞.", "check_against_measurements": {"summary": "Against measurements on deposited films, at their measured densities, this method's mean error, and its root-mean-square error in a change, were: Young's modulus 15% high and 31% (9 cases, and 4 with no value); index 31% high and 76% (10 cases, and 7 with no value); dielectric constant κ 4% low and 23% (13 cases, and 1 with no value). Over amorphous materials of all sorts, they were 1% high and 2% for 50 bond lengths, and 1% high and 13% for 53 coordination numbers. The index did no better than predicting no change. No formation energy or thermal conductivity was compared.", "properties": {"Young's modulus": {"bar": "missed, with an error in a change of 31%, against a bar of 22% and 143% for predicting no change", "least_change_taken_as_resolved": "37%"}, "dielectric constant κ": {"bar": "missed, with an error in a change of 23%, against a bar of 15% and 40% for predicting no change", "least_change_taken_as_resolved": "27%"}, "mean bond length": {"bar": "missed, with an error in a change of 2.7% among films, against a bar of 2% and 22% for predicting no change", "least_change_taken_as_resolved": "4%"}, "mean coordination number": {"bar": "missed, with an error in a change of 13% (15% among films), against a bar of 10% and 69% for predicting no change", "least_change_taken_as_resolved": "17%"}}, "failed": {"refractive index": "an error in a change of 76%, against a bar of 3.5% and 18% for predicting no change"}}, "atoms_in_the_cell": {"C": 84, "H": 16, "Si": 12}, "density_g_per_cm3": 2.399, "youngs_modulus_gpa": 231.846, "mean_coordination": 3.417, "mean_bond_length_angstrom": 1.593, "formation_energy_ev_per_atom": 0.423, "pressure_gpa": 7.083, "bulk_modulus_gpa": 169.089, "shear_modulus_gpa": 91.172, "failures": [], "structure_from_the_learned_potential": {"cubic_cell_side_angstrom": 9.806, "positions_angstrom": {"C": [[5.649, 2.045, 6.081], [7.415, 1.804, 8.679], [3.552, 1.79, 4.7], [8.731, 6.306, 4.567], [1.184, 3.657, 5.447], [6.15, 4.647, 5.0], [0.105, 8.235, 2.376], [2.806, 6.945, 5.156], [5.945, 6.251, 9.083], [6.503, 5.093, 8.507], [5.228, 5.78, 2.555], [9.151, 5.319, 5.589], [6.158, 8.65, 8.068], [3.539, 4.533, 7.451], [1.714, 3.893, 8.961], [5.381, 9.093, 6.889], [0.128, 1.51, 1.11], [5.04, 2.365, 4.678], [7.155, 5.326, 7.127], [3.766, 4.699, 4.264], [3.947, 3.672, 2.014], [6.782, 2.243, 1.289], [1.61, 6.483, 5.985], [2.286, 8.021, 7.826], [9.447, 5.391, 8.077], [9.346, 0.602, 7.316], [4.763, 0.209, 1.525], [4.312, 8.123, 3.073], [5.638, 1.732, 3.408], [4.271, 7.795, 0.664], [2.564, 2.973, 2.406], [1.749, 3.391, 1.33], [1.596, 2.966, 6.762], [8.932, 9.376, 0.466], [6.57, 4.308, 6.239], [1.118, 8.151, 0.078], [9.018, 8.748, 4.67], [8.121, 8.653, 9.465], [9.194, 5.044, 0.682], [6.269, 3.879, 9.001], [4.501, 8.648, 1.705], [2.263, 3.854, 7.734], [2.403, 4.121, 0.36], [3.596, 0.614, 3.654], [5.151, 3.889, 4.347], [0.536, 6.925, 9.655], [8.332, 1.869, 4.88], [6.41, 9.029, 5.73], [9.392, 4.092, 1.732], [6.548, 6.717, 6.771], [9.255, 4.5, 3.044], [9.269, 4.537, 9.224], [6.9, 2.006, 2.741], [0.103, 8.995, 3.584], [0.818, 0.405, 3.876], [7.61, 1.731, 0.317], [3.676, 6.16, 4.395], [4.766, 0.916, 2.782], [6.358, 3.06, 6.784], [3.617, 8.951, 3.975], [8.66, 5.339, 6.967], [6.129, 7.242, 8.18], [0.37, 2.96, 1.006], [0.915, 5.217, 5.436], [9.054, 5.958, 3.267], [0.667, 6.358, 8.354], [9.546, 6.378, 0.898], [8.778, 0.956, 0.681], [0.302, 3.313, 9.259], [1.221, 0.529, 1.208], [2.851, 8.324, 4.936], [1.97, 8.73, 8.974], [7.192, 7.755, 5.883], [8.278, 7.618, 5.024], [3.717, 4.49, 0.769], [4.439, 6.777, 3.368], [1.579, 6.892, 7.443], [7.321, 9.258, 8.441], [6.744, 2.845, 8.15], [7.82, 0.707, 7.737], [4.652, 4.443, 3.051], [0.481, 8.974, 1.119], [9.452, 6.924, 2.208], [8.065, 1.906, 3.419]], "H": [[3.636, 4.821, 6.412], [8.955, 1.975, 2.821], [2.994, 8.45, 7.152], [4.332, 8.258, 9.496], [6.371, 5.625, 4.617], [4.375, 3.868, 7.656], [9.731, 9.449, 7.666], [6.305, 5.879, 2.716], [5.567, 6.489, 6.322], [4.611, 8.356, 6.691], [8.035, 7.584, 9.547], [1.061, 5.429, 4.373], [0.867, 7.208, 5.602], [2.161, 8.939, 5.488], [5.913, 9.023, 4.754], [3.676, 5.41, 8.075]], "Si": [[0.641, 1.913, 8.014], [4.758, 6.083, 0.747], [5.234, 3.127, 0.571], [2.658, 1.415, 6.337], [2.194, 0.715, 9.367], [2.056, 1.07, 2.754], [4.428, 1.124, 9.703], [9.587, 0.552, 5.391], [7.113, 0.952, 5.987], [2.546, 3.331, 4.257], [4.649, 0.959, 7.34], [9.215, 3.572, 4.736]]}}, "structure_relaxed_by_dft": {"cubic_cell_side_angstrom": 9.806, "positions_angstrom": {"C": [[5.626, 2.041, 6.095], [7.391, 1.797, 8.711], [3.576, 1.775, 4.678], [8.732, 6.328, 4.57], [1.195, 3.659, 5.432], [6.173, 4.619, 4.999], [0.076, 8.248, 2.372], [2.811, 6.945, 5.129], [5.989, 6.275, 9.109], [6.513, 5.103, 8.544], [5.269, 5.791, 2.543], [9.145, 5.34, 5.595], [6.116, 8.663, 8.088], [3.551, 4.534, 7.451], [1.693, 3.933, 8.945], [5.364, 9.087, 6.87], [0.129, 1.506, 1.131], [5.049, 2.36, 4.68], [7.128, 5.318, 7.145], [3.801, 4.701, 4.228], [3.964, 3.712, 1.954], [6.832, 2.245, 1.343], [1.616, 6.484, 5.962], [2.262, 8.033, 7.783], [9.416, 5.392, 8.08], [9.327, 0.594, 7.352], [4.81, 0.21, 1.511], [4.343, 8.126, 3.059], [5.666, 1.728, 3.425], [4.217, 7.814, 0.648], [2.627, 2.968, 2.354], [1.765, 3.381, 1.342], [1.605, 2.96, 6.758], [8.945, 9.365, 0.459], [6.518, 4.31, 6.268], [1.148, 8.124, 0.07], [8.985, 8.781, 4.641], [8.113, 8.641, 9.477], [9.209, 5.043, 0.701], [6.254, 3.893, 9.057], [4.514, 8.652, 1.691], [2.261, 3.864, 7.715], [2.378, 4.172, 0.353], [3.621, 0.617, 3.627], [5.16, 3.873, 4.328], [0.567, 6.898, 9.649], [8.333, 1.877, 4.927], [6.393, 9.021, 5.731], [9.387, 4.09, 1.75], [6.527, 6.72, 6.79], [9.242, 4.5, 3.058], [9.259, 4.532, 9.24], [6.937, 2.003, 2.778], [0.043, 9.028, 3.562], [0.811, 0.439, 3.892], [7.626, 1.712, 0.337], [3.701, 6.166, 4.378], [4.806, 0.91, 2.781], [6.297, 3.057, 6.826], [3.632, 8.952, 3.952], [8.633, 5.337, 6.969], [6.125, 7.253, 8.177], [0.373, 2.966, 1.019], [0.913, 5.216, 5.426], [9.03, 5.974, 3.264], [0.674, 6.336, 8.341], [9.547, 6.375, 0.905], [8.786, 0.941, 0.691], [0.307, 3.311, 9.264], [1.224, 0.511, 1.196], [2.847, 8.328, 4.902], [1.971, 8.727, 8.949], [7.179, 7.76, 5.887], [8.25, 7.626, 5.022], [3.634, 4.606, 0.796], [4.479, 6.783, 3.366], [1.588, 6.881, 7.421], [7.282, 9.261, 8.492], [6.712, 2.846, 8.194], [7.801, 0.701, 7.773], [4.693, 4.446, 3.026], [0.485, 8.956, 1.097], [9.431, 6.925, 2.208], [8.096, 1.896, 3.472]], "H": [[3.719, 4.699, 6.391], [9.006, 1.931, 2.892], [2.932, 8.486, 7.08], [4.223, 8.264, 9.47], [6.442, 5.586, 4.6], [4.365, 3.901, 7.807], [9.733, 9.446, 7.712], [6.35, 5.9, 2.699], [5.548, 6.5, 6.327], [4.588, 8.35, 6.666], [8.119, 7.56, 9.507], [1.043, 5.426, 4.362], [0.867, 7.2, 5.577], [2.134, 8.945, 5.427], [5.918, 9.034, 4.741], [3.631, 5.494, 7.965]], "Si": [[0.641, 1.921, 8.023], [4.776, 6.119, 0.737], [5.303, 3.054, 0.62], [2.6, 1.353, 6.274], [2.186, 0.704, 9.352], [2.057, 1.025, 2.745], [4.42, 1.1, 9.696], [9.638, 0.582, 5.436], [7.115, 0.955, 6.017], [2.575, 3.327, 4.236], [4.584, 0.934, 7.319], [9.218, 3.587, 4.764]]}}, "run_times": ["melt and quenches on learned NEPs in LAMMPS, and an anneal on PET-MAD-S 1.6, 6 runs (109 to 115 atoms): 5,068 to 5,849 s each on 4 vCPUs (AMD EPYC).", "r²SCAN+rVV10 relaxation in VASP, 4 runs (109 to 114 atoms): 262 to 592 s each on 16 vCPUs (AMD EPYC, Intel Xeon).", "a step, with no result, 2 runs: 43 to 108 s each on 16 vCPUs (AMD EPYC).", "r²SCAN+rVV10 elastic constants in VASP, 4 runs (109 to 114 atoms): 583 to 814 s each on 16 vCPUs (AMD EPYC, Intel Xeon).", "HSE06 levels in VASP, 2 runs (109 atoms): 74 to 156 s each on 16 vCPUs (AMD EPYC, Intel Xeon).", "r²SCAN optical spectrum in VASP, 2 runs (109 atoms): 212 to 310 s each on 16 vCPUs (AMD EPYC)."]}